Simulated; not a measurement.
{"formula": "FeNi2ZnC", "space_group": "P4/mmm", "property": "Bader charges", "method": {"name": "r²SCAN, with Bader's analysis of the density", "program": "our DFT code", "known_error": "In our tests on over 100 crystals, our DFT code's and VASP's mean charges of an element differed by 0.01 e in the median, and by about 0.3 e at most, in perchlorates, where our DFT code's match a calculation with all the electrons."}, "notes": ["A Bader charge is not an oxidation state: in a salt it's usually smaller, and in an alloy it also counts how the atoms share the space.", "Our own script averages the atoms' charges, and gives any maximum of the density on a bond between two like atoms of a non-metal or metalloid to those atoms.", "Electrons between the atoms, as in an electride, count as an atom's unless the density has a maximum there.", "The remaining notes are on the crystal's structure and ground state.", "r²SCAN puts the magnetic metals Cr, Fe and Co too low in energy beside many of their compounds, so one that has been made can seem unstable, most of all where that element is among its competing phases.", "r²SCAN can give a metal moments that are too large, or that the real one lacks, and can choose the wrong order."], "values": {"mean_charges_e": {"Fe": 0.57, "Ni": 0.18, "Zn": 0.25, "C": -1.19}, "mean_basin_volumes_Å3": {"Fe": 10.6, "Ni": 11.0, "Zn": 12.5, "C": 8.2}}, "structure": {"cell": {"a": 3.752, "c": 3.781}, "sites": [["Fe", "1a", 0, 0, 0], ["Ni", "2e", 0, 0.5, 0.5], ["Zn", "1c", 0.5, 0.5, 0], ["C", "1b", 0, 0, 0.5]], "relaxed_in": "r²SCAN", "starting_structure": "a calculated one from the Alexandria database"}, "ground_state": {"method": "r²SCAN", "program": "our DFT code", "energy_above_hull_meV_per_atom": 147, "magnetic_order": "antiferromagnetic"}, "run_times": {"this_property": ["Our DFT code, r²SCAN single point with Bader charges (10 atoms, 800 k-points, spin-polarised): 37 s on 4 vCPUs (AMD EPYC)."]}}